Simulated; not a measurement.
{"material": "Nb5Pt3O", "space_group": "P6_3/mcm (193)", "method": "Plane-wave PAW DFT in our DFT code, on a perfect, fully ordered crystal, which may really be disordered, or stable only at another pressure or temperature. The main method, r²SCAN, relaxed it at 0 K within its space group, and searched its primitive cell for a lower electronic or magnetic state. Its Fermi surface is in r²SCAN, PBEsol, LAK (the meta-GGA of Lebeda, Aschebrock and Kümmel), HSE06 and r²SCAN with spin–orbit coupling, all from that structure and any moments, with no further search. Spin–orbit coupling is left out unless it's named. The interpolated bands were cut into sheets at a row of energies, for a thermal mean at 295 K, and Chambers's formula was summed over the electrons' semiclassical orbits on them, without magnetic breakdown. Except in any section on phonons, the scattering isn't calculated. Every state is assumed to have either the same mean free path λ or the same relaxation time, whose size then cancels from the weak-field Hall coefficient. In r²SCAN, PBEsol, LAK, HSE06 and r²SCAN with spin–orbit coupling the sheets are the program's coarser ones, since the run with the usual ones failed. The Hall tensors for assumed scattering in r²SCAN, PBEsol, LAK, HSE06 and r²SCAN with spin–orbit coupling, at 295 K, and any bands' parts of them, come instead from further runs, in which our own code summed the weak-field limit of Chambers's formula over the sheets' triangles, with no orbits. Those sheets were cut at the usual accuracy.", "definitions": "The Hall tensor R is that of E = (R B) × J, and is negative for electrons. Its mean is a third of its trace. The Hall density is 1/|eR|, from that mean, and counts the carriers only for a single round pocket. ρλ is the resistivity times an equal path, and its mean is that of the mean conductivity. The Hall mobility is the size of the mean R over the mean resistivity, so in an anisotropic metal it mixes directions. It's left out where the anisotropy is extreme, or puts it above the mobility for every choice of axes. The ballistic conductance is per area of the named plane. x lies along a, y in the plane of a and b, and z at right angles to both.", "tests": "Our tests, as shares of a Hall tensor's largest component (or of 0.5e-10 m³/C, if that is more), for assumed scattering: in the main method, finer meshes and sheets moved about 4,000 metals' tensors at 0 K by a median 0.3%, about one in 100 by over 10%, and the worst by 56%. Our own sum over the triangles stands in for the orbits where the usual sheets failed, where ρλ differs over tenfold between directions, or where the tensors at 0 and 295 K lie very far apart. In PBEsol, VASP with BoltzTraP2 repeated 131 cells of up to 8 atoms within a median 2.5% for equal paths and 5% for equal times, though a tenth were over about 20% off, and the worst 73%. The finer settings moved the mean transverse magnetoresistance at 100 T nm by a median 0.3% of itself and up to 20%, where it's over 0.001%. HSE06's k-mesh is twice as coarse as the others', and neither it nor the phonons' meshes were tested.", "lab_check": "Our Hall coefficients missed their lab check, which was fixed beforehand for equal paths. In 15 nonmagnetic compounds at room temperature, two of them silicides and none an aluminide, the main method's differed from the measured ones by a median 59%, with one sign wrong, and 5 of 14 elements' signs were wrong too. For equal times the compounds' differed by 57%, with no sign wrong. With the phonons' own scattering they differed by 39%, with no sign wrong, in the 14 that gave a value. Most of the measurements are of films or were read off figures, and three doubtful ones were left out. Other studies of three of our worst misses, which we looked for only afterwards, differ from those used by up to tenfold and lie nearer to ours, so these figures may overstate our errors up to twofold.", "doubts": ["Some of these results are doubtful; see the notes after them."], "with_the_phonons'_scattering": "Its phonons weren't calculated, so its stability is unchecked too.", "Hall_coefficient_at_295_K_for_assumed_scattering_1e-10_m3_C": {"r²SCAN": {"equal_mean_free_paths": {"field along a": 3.67, "field along c": 8.53, "mean": 5.29}, "equal_relaxation_times": {"field along a": -0.993, "field along c": -0.951, "mean": -0.979}}, "PBEsol": {"equal_mean_free_paths": {"field along a": 3.18, "field along c": 10.6, "mean": 5.66}, "equal_relaxation_times": {"field along a": -0.223, "field along c": 1.38, "mean": 0.311}}, "LAK": {"equal_mean_free_paths": {"field along a": 3.67, "field along c": 6.85, "mean": 4.73}, "equal_relaxation_times": {"field along a": -2.17, "field along c": -1.51, "mean": -1.95}}, "HSE06": {"equal_mean_free_paths": {"field along a": 9.41, "field along c": 6.66, "mean": 8.49}, "equal_relaxation_times": {"field along a": 1.0, "field along c": -5.67, "mean": -1.22}}, "r²SCAN with spin–orbit coupling": {"equal_mean_free_paths": {"field along a": 2.11, "field along c": 4.58, "mean": 2.93}, "equal_relaxation_times": {"field along a": -1.15, "field along c": -4.07, "mean": -2.12}}}, "its_mean_for_equal_paths": {"sign": "All 5 methods with a value have it positive, though they share that assumption.", "range_across_methods_1e-10_m3_C": 5.56, "as_percent_of_their_mean_size": 100.0, "equal_times_give_the_opposite_sign_in": ["r²SCAN", "LAK", "HSE06", "r²SCAN with spin–orbit coupling"]}, "from_that_mean": {"PBEsol": {"sign": "as of holes", "Hall_density_1e22_per_cm3": 1.1, "Hall_density_per_atom": 0.171, "Hall_mobility_for_each_nm_of_path_cm2_V_s": 3.12}}, "by_band_in_r²SCAN_for_equal_paths": {"about": "The bands near the Fermi level, upwards in energy, but for those with next to no part. Two that a screw axis sticks together on a face of the zone count as one.", "bands": [{"percent_of_the_conductivity": 0.8, "part_of_the_mean_Hall_coefficient_1e-10_m3_C": 0.259}, {"percent_of_the_conductivity": 25.0, "part_of_the_mean_Hall_coefficient_1e-10_m3_C": 5.05}, {"percent_of_the_conductivity": 66.3, "part_of_the_mean_Hall_coefficient_1e-10_m3_C": 1.75}, {"percent_of_the_conductivity": 7.8, "part_of_the_mean_Hall_coefficient_1e-10_m3_C": -1.77}]}, "magnetoresistance": {"about": "The rise of the resistivity in a field, in % and to no finer than 0.001, for equal paths. It depends only on the field times the path. A mean is over fields and currents along x, y and z. These values have no lab check.", "transverse_mean": {"r²SCAN": {"100 T nm": 5.2, "1000 T nm": 100.0}, "PBEsol": {"100 T nm": 4.9, "1000 T nm": 96.0}, "LAK": {"100 T nm": 5.2, "1000 T nm": 100.0}, "HSE06": {"100 T nm": 5.8, "1000 T nm": 120.0}, "r²SCAN with spin–orbit coupling": {"100 T nm": 3.7, "1000 T nm": 90.0}}, "longitudinal_mean": {"r²SCAN": {"100 T nm": 2.4, "1000 T nm": 33.0}, "PBEsol": {"100 T nm": 2.3, "1000 T nm": 33.0}, "LAK": {"100 T nm": 2.4, "1000 T nm": 33.0}, "HSE06": {"100 T nm": 2.9, "1000 T nm": 41.0}, "r²SCAN with spin–orbit coupling": {"100 T nm": 1.6, "1000 T nm": 29.0}}, "in_r²SCAN_at_100_T_nm": {"field along x": {"current along x": 3.2, "current along y": 7.0, "current along z": 3.6}, "field along y": {"current along x": 7.0, "current along y": 3.3, "current along z": 3.6}, "field along z": {"current along x": 5.0, "current along y": 5.0, "current along z": 0.82}}}, "Fermi_surface": {"r²SCAN": {"rho_lambda_1e-16_ohm_m2": {"along a": 26.7, "along c": 11.7, "mean": 18.7}, "mean_speed_1e5_m_s": 3.19, "ballistic_conductance_1e15_S_m2": {"(0001)": 0.524, "(10-10)": 0.303, "(11-20)": 0.306, "(10-11)": 0.477}}, "PBEsol": {"rho_lambda_1e-16_ohm_m2": {"along a": 28.2, "along c": 10.6, "mean": 18.2}, "mean_speed_1e5_m_s": 3.24, "ballistic_conductance_1e15_S_m2": {"(0001)": 0.558, "(10-10)": 0.292, "(11-20)": 0.294, "(10-11)": 0.505}}, "LAK": {"rho_lambda_1e-16_ohm_m2": {"along a": 24.7, "along c": 12.5, "mean": 18.7}, "mean_speed_1e5_m_s": 3.1, "ballistic_conductance_1e15_S_m2": {"(0001)": 0.504, "(10-10)": 0.323, "(11-20)": 0.325, "(10-11)": 0.463}}, "HSE06": {"rho_lambda_1e-16_ohm_m2": {"along a": 33.1, "along c": 13.0, "mean": 21.8}, "mean_speed_1e5_m_s": 3.79, "ballistic_conductance_1e15_S_m2": {"(0001)": 0.468, "(10-10)": 0.253, "(11-20)": 0.253, "(10-11)": 0.417}}, "r²SCAN with spin–orbit coupling": {"rho_lambda_1e-16_ohm_m2": {"along a": 33.2, "along c": 13.0, "mean": 21.9}, "mean_speed_1e5_m_s": 2.9, "ballistic_conductance_1e15_S_m2": {"(0001)": 0.462, "(10-10)": 0.248, "(11-20)": 0.249, "(10-11)": 0.416}}}, "at_0_K": {"Hall_coefficient_1e-10_m3_C": {"r²SCAN": {"equal_mean_free_paths": {"field along a": 5.88, "field along c": 20.0, "mean": 10.6}, "equal_relaxation_times": {"field along a": -0.485, "field along c": 4.0, "mean": 1.01}}}, "largest_change_of_a_component_with_finer_meshes_and_sheets_in_r²SCAN": {"equal_mean_free_paths": {"1e-10_m3_C": 0.041, "percent_of_the_largest_component": 0.2}, "equal_relaxation_times": {"1e-10_m3_C": 0.21, "percent_of_the_largest_component": 5.4}}}, "copper_calculated_likewise": {"Hall_coefficient_at_295_K_1e-10_m3_C": {"with_the_phonons'_scattering": {"r²SCAN": -0.399, "PBEsol": -0.389, "RPBE": -0.477}, "equal_mean_free_paths": {"r²SCAN": -0.357, "PBEsol": -0.358, "LAK": -0.35, "HSE06": -0.375}, "equal_relaxation_times": {"r²SCAN": -0.452, "PBEsol": -0.453, "LAK": -0.444, "HSE06": -0.472}}, "transverse_magnetoresistance_at_100_T_nm_percent": {"r²SCAN": 0.027, "PBEsol": 0.027, "LAK": 0.027, "HSE06": 0.028}}, "structure_in_r²SCAN": {"conventional_cell": {"lengths_A": [8.0001, 8.0001, 5.033], "angles_deg": [90.0, 90.0, 120.0]}, "primitive_vectors_A": [[8.0001, 0.0, 0.0], [-4.0001, 6.9283, 0.0], [0.0, 0.0, 5.033]], "fractional_sites": [["Nb", 0.3333, 0.6667, 0.0], ["Nb", 0.6667, 0.3333, 0.5], ["Nb", 0.6667, 0.3333, 0.0], ["Nb", 0.3333, 0.6667, 0.5], ["Nb", 0.237, 0.0, 0.25], ["Nb", 0.0, 0.237, 0.25], ["Nb", 0.763, 0.763, 0.25], ["Nb", 0.763, 0.0, 0.75], ["Nb", 0.0, 0.763, 0.75], ["Nb", 0.237, 0.237, 0.75], ["Pt", 0.5957, 0.0, 0.25], ["Pt", 0.0, 0.5957, 0.25], ["Pt", 0.4043, 0.4043, 0.25], ["Pt", 0.4043, 0.0, 0.75], ["Pt", 0.0, 0.4043, 0.75], ["Pt", 0.5957, 0.5957, 0.75], ["O", 0.0, 0.0, 0.0], ["O", 0.0, 0.0, 0.5]]}, "notes_on_the_results": {"doubts": ["In HSE06 the program warned of a possible lower state, with a gap or unpaired spins, though true metals can get that warning too. None was searched for.", "The mean Hall coefficient's sign depends on the scattering: r²SCAN's for equal paths is the opposite of that for equal times, and so may be wrong.", "At 0 K, finer settings move r²SCAN's Hall tensor for equal times by over 5% of its largest component.", "In r²SCAN its ρλ differs 2.3-fold between directions, so a polycrystal's Hall coefficient can lie far from this mean."]}, "run_times": ["r²SCAN relaxation of the crystal, with a search for lower electronic states, in our DFT code (18 atoms): 615 s on 32 vCPUs (Intel Xeon).", "r²SCAN Fermi sheets at 295 K, with their orbits in a magnetic field, in our DFT code, in which at least one calculation stopped for want of memory: 81 s on 16 vCPUs (AMD EPYC 9R45).", "r²SCAN Fermi sheets at 295 K, with their orbits in a magnetic field, in our DFT code (18 atoms): 415 s on 16 vCPUs (AMD EPYC).", "r²SCAN Fermi sheets at 0 K, with their orbits in a magnetic field, in our DFT code, 2 runs (18 atoms): 143 to 242 s each on 16 vCPUs (AMD EPYC, Intel Xeon).", "PBEsol Fermi sheets at 295 K, with their orbits in a magnetic field, in our DFT code, in which at least one calculation stopped for want of memory: 299 s on 16 vCPUs (Intel Xeon).", "Fermi sheets and their orbits in our DFT code, with no result as it ran out of memory: 617 s on 16 vCPUs (Intel Xeon).", "PBEsol Fermi sheets at 295 K, with their orbits in a magnetic field, in our DFT code (18 atoms): 173 s on 32 vCPUs (AMD EPYC).", "LAK Fermi sheets at 295 K, with their orbits in a magnetic field, in our DFT code, in which at least one calculation stopped for want of memory: 175 s on 16 vCPUs (AMD EPYC 9755).", "LAK Fermi sheets at 295 K, with their orbits in a magnetic field, in our DFT code (18 atoms): 212 s on 16 vCPUs (AMD EPYC).", "HSE06 Fermi sheets at 295 K, with their orbits in a magnetic field, in our DFT code, in which at least one calculation stopped for want of memory: 507 s on 16 vCPUs (Intel Xeon).", "HSE06 Fermi sheets at 295 K, with their orbits in a magnetic field, in our DFT code (18 atoms): 408 s on 16 vCPUs (Intel Xeon).", "r²SCAN with spin–orbit coupling Fermi sheets at 295 K, with their orbits in a magnetic field, in our DFT code, in which at least one calculation stopped for want of memory: 833 s on 16 vCPUs (Intel Xeon).", "r²SCAN with spin–orbit coupling Fermi sheets at 295 K, with their orbits in a magnetic field, in our DFT code (18 atoms): 391 s on 16 vCPUs (AMD EPYC 9755).", "r²SCAN Fermi sheets at 295 K, for the sum over their triangles, in our DFT code, in which at least one calculation stopped for want of memory: 303 s on 16 vCPUs (Intel Xeon).", "r²SCAN Fermi sheets at 295 K, for the sum over their triangles, in our DFT code (18 atoms): 2,887 s on 32 vCPUs (Intel Xeon).", "PBEsol Fermi sheets at 295 K, for the sum over their triangles, in our DFT code, in which at least one calculation stopped for want of memory: 80 s on 16 vCPUs (AMD EPYC).", "PBEsol Fermi sheets at 295 K, for the sum over their triangles, in our DFT code (18 atoms): 1,773 s on 32 vCPUs (Intel Xeon).", "LAK Fermi sheets at 295 K, for the sum over their triangles, in our DFT code, in which at least one calculation stopped for want of memory: 187 s on 16 vCPUs (AMD EPYC).", "LAK Fermi sheets at 295 K, for the sum over their triangles, in our DFT code (18 atoms): 1,114 s on 32 vCPUs (Intel Xeon).", "HSE06 Fermi sheets at 295 K, for the sum over their triangles, in our DFT code, in which at least one calculation stopped for want of memory: 304 s on 16 vCPUs (AMD EPYC).", "HSE06 Fermi sheets at 295 K, for the sum over their triangles, in our DFT code (18 atoms): 4,293 s on 32 vCPUs (Intel Xeon).", "r²SCAN with spin–orbit coupling Fermi sheets at 295 K, for the sum over their triangles, in our DFT code, in which at least one calculation stopped for want of memory: 622 s on 16 vCPUs (Intel Xeon).", "r²SCAN with spin–orbit coupling Fermi sheets at 295 K, for the sum over their triangles, in our DFT code, in which at least one calculation stopped for want of memory: 618 s on 32 vCPUs (Intel Xeon).", "r²SCAN with spin–orbit coupling Fermi sheets at 295 K, for the sum over their triangles, in our DFT code (18 atoms): 2,504 s on 32 vCPUs (AMD EPYC)."]}